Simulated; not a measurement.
{"guest": "Mo", "face": "Rh(100)", "about": "Mo in place of Rh, from the face inwards. That bears on whether it gathers at the face of a growing film of Rh, or is buried in it.", "method": "Plane-wave PAW DFT in VASP 6.6.1, with its usual datasets at 450 eV. rev-vdW-DF2 made the structures, from the proposals of the learned potential PET-MAD. RPBE, BEEF-vdW and r²SCAN+rVV10 are single points on those, with all lengths scaled to each one's own lattice. The face is an ideal one, in a small cell with no other defect, and energies are electronic unless they say otherwise. The slab is Rh48, 9.4 Å thick with its lowest 16 atoms held, in a cell of 0.58 nm² by 23 Å. Its k-mesh is 3×3 for structures and 5×5 for energies, which are extrapolated from a Gaussian smearing of 0.2 eV, and have a dipole correction. The slab's runs have no spin, and each state was tested for a magnet from one start in rev-vdW-DF2. Against rev-vdW-DF2's, lengths are +1.2% in RPBE, +1.2% in BEEF-vdW, -0.3% in r²SCAN+rVV10. The guest is counted from solid Mo, and the atom that it replaces from solid Rh.", "search": "One Rh atom was replaced in each of 3 of its planes. At each site, PET-MAD relaxed 32 starts up to 1.5 Å off the site, and DFT the lowest one or two that stayed within 2.4 Å of it and left the other atoms on theirs. Any structure in which whole planes of the film had slid was set aside, even if lower, since these values are for the unfaulted film. The guest may be lower between the atoms, on top of the face, or where a neighbour has filled the site, none of which is sought here, and nor is any barrier.", "known_errors": ["Our check against measurements, mostly quoted ones, had only lone atoms in pure metals, with no halogen and only two on a lattice site. It added the interstitials' zero-point energies. For the deepest H's energy against the enthalpy of solution in the bulk, in 14 cases (H), rev-vdW-DF2 was off by a mean 0.11 eV (24% of their mean size), and by 21% in the changes between them, which met our mark. The first figure is 42% in RPBE, 52% in BEEF-vdW and 23% in r²SCAN+rVV10. For the face's state against the deepest, beside the enthalpy of segregation, in 15 cases (C, S, Si and H), rev-vdW-DF2 was off by a mean 0.29 eV (23% of their mean size), and by 56% in the changes between them, which missed our mark. The first figure is 25% in RPBE, 25% in BEEF-vdW and 30% in r²SCAN+rVV10. Those on a lattice site were off by 0.70 eV (50%) and 0.75 eV (79%), against measurements that we had marked beforehand as weak.", "In random samples, the differences between a case's states and tops moved by a mean 0.01 eV (1% of their mean size) and at most 0.10 eV, in 174 cases, with two more k-points each way in rev-vdW-DF2. Lone atoms' formation energies then moved by a mean 0.01 eV (1% of their mean size) and at most 0.14 eV, in 171 cases. The Bader charges' grid wasn't tested.", "Our DFT code, a second code with its own datasets, differed on the energies between states and tops by a mean 0.02 eV (1% of their mean size) and at most 0.14 eV, in 122 cases, and in r²SCAN+rVV10 by a mean 0.02 eV (1% of their mean size) and at most 0.15 eV, in 122 cases. It didn't repeat the formation energies.", "On lattice sites, a larger slab moved those differences in rev-vdW-DF2 by a mean 0.11 eV (13% of their mean size) and at most 0.53 eV, in 18 cases, and the formation energies by a mean 0.09 eV (5% of their mean size) and at most 0.59 eV, in 20 cases.", "Between the atoms, a larger slab moved those differences in rev-vdW-DF2 by a mean 0.08 eV (4% of their mean size) and at most 0.37 eV, in 9 cases, and the formation energies by a mean 0.05 eV (4% of their mean size) and at most 0.20 eV, in 9 cases.", "With three times the starts, on the same potential, 1 of 119 states and 1 of 15 tops were new or over 0.05 eV lower."], "sites": [{"site_under_the_outermost_atoms_Å": 0.0, "the_guest_lies": "in the site", "formation_energy_eV": {"rev-vdW-DF2": -0.26, "RPBE": -0.17, "BEEF-vdW": -0.12, "r²SCAN+rVV10": -0.26, "range": "0.14 eV, 69% of their mean size", "signs": "agree"}, "energy_over_that_at_3.7_Å_eV": {"rev-vdW-DF2": 0.56, "RPBE": 0.61, "BEEF-vdW": 0.65, "r²SCAN+rVV10": 0.54, "range": "0.11 eV, 19% of their mean size", "signs": "agree"}, "in_rev-vdW-DF2": {"move_off_the_site_Å": 0.04, "height_over_the_clean_face's_outermost_atoms_Å": -0.04, "nearest_neighbours_Å": {"Rh": [2.59, 2.59, 2.59, 2.59, 2.65, 2.65, 2.65, 2.65]}, "bader_charge_e": 0.83, "largest_move_of_a_film_atom_Å": 0.04, "it_and_its_neighbours_Å": "Mo 0.00 0.00 -0.04; Rh 0.00 1.89 -1.81; Rh -1.89 0.00 -1.81; Rh 1.89 0.00 -1.81; Rh 0.00 -1.89 -1.81; Rh -1.88 1.88 0.02; Rh 1.88 1.88 0.02; Rh -1.88 -1.88 0.02; Rh 1.88 -1.88 0.02"}}, {"site_under_the_outermost_atoms_Å": 1.8, "the_guest_lies": "in the site", "formation_energy_eV": {"rev-vdW-DF2": -1.27, "RPBE": -1.24, "BEEF-vdW": -1.2, "r²SCAN+rVV10": -1.3, "range": "0.10 eV, 8% of their mean size", "signs": "agree"}, "energy_over_that_at_3.7_Å_eV": {"rev-vdW-DF2": -0.45, "RPBE": -0.46, "BEEF-vdW": -0.43, "r²SCAN+rVV10": -0.5, "range": "0.07 eV, 15% of their mean size", "signs": "agree"}, "in_rev-vdW-DF2": {"move_off_the_site_Å": 0.07, "height_over_the_clean_face's_outermost_atoms_Å": -1.75, "nearest_neighbours_Å": {"Rh": [2.59, 2.59, 2.59, 2.59, 2.68, 2.68, 2.68, 2.68, 2.73, 2.73, 2.73, 2.73]}, "bader_charge_e": 1.01, "largest_move_of_a_film_atom_Å": 0.02, "it_and_its_neighbours_Å": "Mo 0.00 0.00 -1.75; Rh 0.00 -1.90 0.01; Rh 0.00 1.90 0.01; Rh 1.90 0.00 0.01; Rh -1.90 0.00 0.01; Rh -1.89 -1.89 -1.83; Rh -1.89 1.89 -1.83; Rh 1.89 -1.89 -1.83; Rh 1.89 1.89 -1.83; Rh -1.89 0.00 -3.72; Rh 0.00 -1.89 -3.72; Rh 1.89 0.00 -3.72; Rh 0.00 1.89 -3.72"}}, {"site_under_the_outermost_atoms_Å": 3.7, "the_guest_lies": "in the site", "formation_energy_eV": {"rev-vdW-DF2": -0.82, "RPBE": -0.78, "BEEF-vdW": -0.77, "r²SCAN+rVV10": -0.8, "range": "0.05 eV, 6% of their mean size", "signs": "agree"}, "in_rev-vdW-DF2": {"move_off_the_site_Å": 0.0, "height_over_the_clean_face's_outermost_atoms_Å": -3.74, "nearest_neighbours_Å": {"Rh": [2.68, 2.68, 2.68, 2.68, 2.68, 2.68, 2.68, 2.68, 2.69, 2.69, 2.69, 2.69]}, "bader_charge_e": 0.95, "largest_move_of_a_film_atom_Å": 0.05, "it_and_its_neighbours_Å": "Mo 0.00 0.00 -3.74; Rh 0.00 -1.89 -5.63; Rh -1.89 0.00 -5.63; Rh 1.89 0.00 -5.63; Rh 0.00 1.89 -5.63; Rh 0.00 -1.88 -1.83; Rh 1.88 0.00 -1.83; Rh -1.88 0.00 -1.83; Rh 0.00 1.88 -1.83; Rh 1.90 -1.90 -3.72; Rh -1.90 -1.90 -3.72; Rh -1.90 1.90 -3.72; Rh 1.90 1.90 -3.72"}}], "run_times": ["rev-vdW-DF2 single points on a crystal at several volumes in VASP, 2 runs (1 atoms): 353 to 361 s each on 16 vCPUs (AMD EPYC).", "RPBE single points on a crystal at several volumes in VASP, 2 runs (1 atoms): 25 to 28 s each on 16 vCPUs (AMD EPYC, Intel Xeon).", "BEEF-vdW single points on a crystal at several volumes in VASP, 2 runs (1 atoms): 242 to 420 s each on 16 vCPUs (AMD EPYC, Intel Xeon).", "r²SCAN+rVV10 single points on a crystal at several volumes in VASP, 2 runs (1 atoms): 82 to 94 s each on 16 vCPUs (AMD EPYC).", "a search with the learned potential PET-MAD, 4 runs (48 atoms): 32 to 43 s each on 16 vCPUs (AMD EPYC, Intel Xeon).", "rev-vdW-DF2 relaxation of a slab in VASP, with the learned potential PET-MAD choosing the steps, 5 runs (48 atoms): 665 to 1,107 s each on 16 vCPUs (AMD EPYC, Intel Xeon).", "rev-vdW-DF2 single point on a slab in VASP, with Bader's charges by critic2, 4 runs (48 atoms): 616 to 1,003 s each on 16 vCPUs (AMD EPYC, Intel Xeon).", "RPBE, BEEF-vdW and r²SCAN+rVV10 single points on a slab in VASP, 4 runs (48 atoms): 3,167 to 4,830 s each on 16 vCPUs (AMD EPYC).", "rev-vdW-DF2 test for spin in VASP, 4 runs (48 atoms): 1,245 to 4,755 s each on 16 vCPUs (AMD EPYC, Intel Xeon)."]}